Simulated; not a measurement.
{"material": "amorphous Ge₂₂Te₅₆S₁₁Se₁₁", "family": "selector and phase-change alloys", "design": {"base": "Te", "second": "Ge", "second_percent": 22, "third": "Se", "third_percent": 11, "fourth": "S", "fourth_percent": 11}, "nominal_atomic_percent": {"Ge": 22.0, "S": 11.0, "Se": 11.0, "Te": 56.0}, "method": "One cell of this glass, which learned potentials quenched from the melt and DFT then relaxed. One cell's values scatter about the glass's. The melts were cooled under a load, which was chosen to bring six trial glasses near their measured densities. So fast a quench leaves more disorder than a real glass has, and the composition may really crystallise or unmix. VASP then calculated the cells in r²SCAN+rVV10 at one k-point, without spin. A cell counts as relaxed if no force is over 0.15 eV/Å. A learned potential proposes how the ions follow a strain or a field, and directions in which it slides are pinned. That can leave one cell's modulus a fifth too high. The moduli are Voigt's averages, an upper bound. Neighbours are counted within 0.4 Å of the sum of their covalent radii but not across four-membered rings, and their means are over the atoms. The mean bond length averages each kind of bond's median. The formation energy is from the elements' crystals and molecules, whose runs had their own cutoff and k-meshes, with no correction. The electrons' responses are plain r²SCAN's. The spectrum is of independent electrons on a finer mesh, with the empty bands raised by HSE06's shift. Tauc's line is fitted where α is 100,000 to 400,000 per cm. The index is at 1550 nm, from that spectrum alone. The index leaves out the defects' absorption, below the Tauc gap or under 0.25 eV in r²SCAN. A nearly gapless cell's index can be a fifth from the others'.", "check_against_measurements": {"summary": "Against measurements on chalcogenide films and glasses, this method's mean error, and its root-mean-square error in a change, were: density 3% low and 4% (32 cases, and 1 with no value); Young's modulus 14% low and 20% (32 cases); index 7% high and 11% (18 cases); dielectric constant κ 4% high and 24% (8 cases, and 2 with no value); Tauc gap 22% low and 29% (27 cases). Over amorphous materials of all sorts, they were 1% high and 2% for 50 bond lengths, and 1% high and 13% for 53 coordination numbers. Between like materials the Tauc gap did no better than predicting no change. There were too few cases to judge dielectric constant κ. No formation energy or thermal conductivity was compared.", "properties": {"density": {"bar": "met", "least_change_taken_as_resolved": "10%"}, "Young's modulus": {"bar": "missed, with an error in a change of 20%, against a bar of 13% and 44% for predicting no change", "least_change_taken_as_resolved": "22%"}, "refractive index": {"bar": "missed, with an error in a change of 11%, against a bar of 3.5% and 22% for predicting no change", "least_change_taken_as_resolved": "13%"}, "mean bond length": {"bar": "missed, with an error in a change of 2.7% among films, against a bar of 2% and 22% for predicting no change", "least_change_taken_as_resolved": "4%"}, "mean coordination number": {"bar": "missed, with an error in a change of 13% (15% among films), against a bar of 10% and 69% for predicting no change", "least_change_taken_as_resolved": "17%"}}, "failed": {"Tauc gap, between like materials": "an error in a change of 29%, against a bar of 9% and 24% for predicting no change"}}, "atoms_in_the_cell": {"Ge": 22, "S": 11, "Se": 11, "Te": 56}, "density_g_per_cm3": 4.968, "youngs_modulus_gpa": 20.889, "mean_coordination": 2.56, "mean_bond_length_angstrom": 2.601, "formation_energy_ev_per_atom": -0.022, "refractive_index": 3.817, "tauc_gap_ev": 0.91, "bulk_modulus_gpa": 16.068, "shear_modulus_gpa": 8.139, "hse06_gap_between_levels_at_gamma_ev": 0.621, "failures": ["It gave no response to a field. Its Born charges missed their sum rule by over 0.1 e an atom, as a stalled run's can, and it is left out."], "structure_from_the_learned_potential": {"cubic_cell_side_angstrom": 14.887, "positions_angstrom": {"Ge": [[10.623, 9.075, 11.03], [3.342, 6.461, 10.183], [5.979, 11.663, 5.046], [10.562, 9.523, 1.43], [4.103, 12.946, 13.951], [5.977, 6.151, 7.914], [11.444, 3.368, 9.578], [9.619, 6.064, 2.766], [9.853, 6.429, 8.413], [5.733, 10.248, 13.993], [12.824, 12.152, 0.579], [3.557, 10.988, 8.048], [0.216, 4.547, 9.692], [7.515, 9.238, 10.427], [0.64, 12.853, 12.916], [8.48, 13.44, 7.442], [2.045, 9.937, 10.548], [7.101, 14.105, 0.857], [11.192, 11.392, 7.841], [11.811, 0.014, 8.416], [7.506, 11.742, 1.872], [1.316, 3.913, 13.607]], "S": [[5.922, 4.227, 8.976], [9.158, 10.654, 11.462], [7.911, 11.142, 4.021], [6.403, 9.88, 1.221], [8.983, 11.253, 7.474], [9.576, 11.472, 0.922], [11.253, 1.232, 10.224], [12.745, 10.026, 1.318], [7.908, 7.07, 7.282], [11.933, 12.88, 9.351], [4.936, 7.69, 9.202]], "Se": [[2.621, 14.125, 12.531], [0.116, 11.029, 11.431], [1.674, 9.533, 8.225], [8.18, 13.794, 9.751], [4.018, 11.247, 10.372], [3.368, 10.721, 14.229], [9.111, 7.214, 10.777], [3.446, 4.937, 13.746], [2.203, 7.875, 11.735], [1.928, 5.592, 8.426], [9.321, 3.993, 8.786]], "Te": [[1.108, 1.871, 0.311], [2.814, 0.448, 8.557], [6.516, 12.545, 13.029], [14.391, 5.715, 14.41], [4.796, 0.532, 10.511], [2.907, 13.235, 6.774], [3.866, 11.602, 3.53], [11.935, 2.844, 4.338], [14.691, 12.508, 6.617], [0.506, 13.196, 4.005], [6.353, 14.065, 6.05], [0.841, 2.654, 11.361], [1.435, 8.831, 4.798], [14.126, 0.689, 7.438], [10.144, 7.696, 14.475], [4.592, 4.519, 11.382], [13.581, 7.23, 6.39], [4.357, 14.255, 1.393], [12.945, 4.235, 1.969], [11.944, 4.628, 11.82], [7.188, 4.425, 14.121], [4.42, 5.853, 5.842], [5.628, 9.889, 6.907], [6.928, 6.908, 0.516], [7.021, 3.292, 3.154], [12.268, 8.695, 13.0], [3.613, 8.764, 3.056], [12.888, 7.285, 3.739], [13.656, 6.438, 10.707], [7.804, 3.457, 5.765], [13.622, 14.555, 12.404], [2.717, 5.777, 2.284], [12.256, 11.538, 5.532], [6.971, 6.268, 3.298], [13.482, 3.538, 7.801], [11.812, 12.604, 13.086], [13.761, 0.298, 3.113], [10.267, 8.59, 3.876], [4.427, 3.159, 6.502], [9.687, 3.876, 0.394], [4.512, 1.905, 0.156], [13.217, 2.125, 0.157], [10.194, 0.199, 6.422], [6.137, 8.18, 12.595], [3.301, 2.437, 4.054], [0.668, 2.821, 4.684], [9.968, 1.162, 1.011], [1.256, 7.503, 0.715], [10.225, 4.885, 5.208], [6.368, 1.466, 13.053], [0.831, 6.029, 4.567], [8.173, 0.463, 3.128], [7.279, 1.284, 9.509], [0.541, 12.259, 0.58], [12.113, 9.249, 8.897], [11.584, 13.546, 2.418]]}}, "structure_relaxed_by_dft": {"cubic_cell_side_angstrom": 14.934, "positions_angstrom": {"Ge": [[10.435, 9.185, 10.944], [3.16, 6.535, 10.094], [5.917, 11.658, 4.922], [10.58, 9.437, 1.396], [4.214, 12.895, 14.139], [5.844, 6.264, 7.852], [11.267, 3.462, 9.777], [9.874, 5.915, 2.761], [9.745, 6.483, 8.405], [5.736, 10.069, 14.008], [12.957, 12.061, 0.556], [3.595, 11.309, 8.18], [0.04, 4.711, 9.806], [7.308, 9.223, 10.334], [0.721, 12.909, 13.106], [8.41, 13.507, 7.252], [2.049, 10.097, 10.605], [7.222, 13.857, 0.869], [11.225, 11.561, 7.908], [11.722, 0.121, 8.576], [7.45, 11.452, 1.865], [1.234, 4.108, 13.666]], "S": [[5.767, 4.288, 8.855], [8.926, 10.753, 11.257], [7.767, 10.788, 4.022], [6.545, 9.502, 1.086], [9.075, 11.354, 7.32], [9.624, 11.423, 1.046], [11.136, 1.303, 10.399], [12.789, 9.882, 1.144], [7.8, 7.136, 7.261], [11.811, 13.028, 9.512], [4.738, 7.78, 9.102]], "Se": [[2.732, 14.111, 12.73], [0.129, 11.153, 11.556], [1.651, 9.895, 8.269], [7.784, 13.75, 9.498], [4.096, 11.305, 10.518], [3.418, 10.667, 14.371], [9.001, 7.256, 10.732], [3.34, 5.195, 13.647], [1.984, 7.952, 11.638], [1.728, 5.617, 8.381], [9.164, 4.07, 8.956]], "Te": [[1.176, 2.089, 0.376], [2.589, 0.573, 9.183], [6.612, 12.377, 13.166], [14.438, 5.928, 14.607], [4.889, 0.796, 10.933], [3.156, 13.723, 7.182], [3.762, 11.489, 3.432], [12.038, 2.753, 4.291], [14.795, 12.895, 6.961], [0.688, 13.331, 4.311], [6.524, 14.187, 5.481], [0.645, 2.785, 11.467], [1.392, 8.273, 5.06], [14.076, 0.829, 7.634], [9.986, 7.721, 14.421], [4.32, 4.553, 11.332], [13.639, 6.965, 6.255], [4.586, 14.356, 1.408], [13.092, 4.305, 2.095], [11.828, 4.707, 12.017], [7.074, 4.166, 13.733], [4.4, 5.82, 5.735], [5.619, 10.151, 6.994], [6.862, 6.652, 0.319], [7.268, 3.118, 3.134], [12.037, 8.964, 12.962], [3.572, 8.71, 3.213], [13.558, 8.387, 3.934], [13.527, 6.568, 10.921], [7.846, 3.522, 5.797], [13.725, 14.654, 12.716], [2.781, 5.46, 2.145], [12.477, 11.919, 5.715], [7.158, 6.105, 3.098], [13.254, 3.74, 8.01], [12.027, 12.485, 13.07], [13.951, 0.179, 3.04], [10.473, 8.437, 3.811], [4.77, 3.169, 6.484], [9.539, 3.786, 0.211], [5.396, 2.079, 0.216], [13.343, 2.108, 0.271], [10.165, 0.35, 6.531], [5.904, 8.071, 12.478], [3.755, 2.554, 3.816], [1.167, 2.765, 4.781], [10.04, 1.167, 0.723], [1.439, 7.568, 0.896], [10.426, 4.845, 5.272], [7.046, 0.982, 13.226], [0.63, 5.491, 4.085], [8.388, 0.296, 3.063], [7.075, 1.273, 9.361], [0.622, 12.136, 0.674], [12.012, 9.316, 8.863], [11.769, 13.535, 2.361]]}}, "run_times": ["melt and quench on a learned NEP in LAMMPS, and an anneal on PET-MAD-S 1.6, 6 runs (100 atoms): 835 to 1,040 s each on 4 vCPUs (AMD EPYC).", "r²SCAN+rVV10 relaxation in VASP, 6 runs (100 atoms): 784 to 1,508 s each on 16 vCPUs (AMD EPYC, Intel Xeon).", "r²SCAN response to a field in VASP, with no result, 3 runs: 185 to 9,989 s each on 16 vCPUs (AMD EPYC).", "r²SCAN+rVV10 elastic constants in VASP, 6 runs (100 atoms): 892 to 2,512 s each on 16 vCPUs (AMD EPYC, Intel Xeon).", "HSE06 levels in VASP, 4 runs (100 atoms): 152 to 476 s each on 16 vCPUs (AMD EPYC, Intel Xeon).", "r²SCAN optical spectrum in VASP, 4 runs (100 atoms): 613 to 1,160 s each on 16 vCPUs (AMD EPYC, Intel Xeon).", "r²SCAN response to a field in VASP (100 atoms): 3,542 s on 16 vCPUs (Intel Xeon)."]}